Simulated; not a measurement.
{"fragment": "Al(Me-amd)(CH3)", "formula": "AlC5H12N2", "abbreviations": {"Me-amd": "N,N'-dimethylacetamidinate, C4H9N2"}, "face": "Ni(111)", "about": "Part of a network of reactions for the thermal atomic layer deposition of Ni on itself. The slab was cut from the crystal at rev-vdW-DF2's lattice (a = 3.497 Å), and is 6.1 Å thick, with its lowest 50% of atoms held. It's a magnet in rev-vdW-DF2, with up to 0.7 μB on an atom, and the learned potentials that proposed its structures take no spin. In rev-vdW-DF2's tests of this slab with Cl, CO and an adatom, a finer k-mesh than the energies' moved an energy of adsorption by up to 0.01 eV (0.8%), a wider cell (where the site was the same) by 0.007 eV (0.4%), and more held layers by 0.01 eV (0.6%), where the percentages are of those energies' mean size. r²SCAN+rVV10 makes the clean slab a stronger magnet than rev-vdW-DF2 does (0.81 μB an atom against 0.65), and can stand apart on it: counted from CH₄ and H₂, it puts a C atom 0.48 eV higher, against at most 0.13 on the pure metals without spin.", "method": "Plane-wave PAW DFT. rev-vdW-DF2 made the structures and vibrations, from starts that learned potentials proposed, and r²SCAN+rVV10, optB88-vdW and RPBE are single points on those structures. optB88-vdW is close kin to rev-vdW-DF2, so their agreement shows little, and RPBE has no dispersion, so it binds large fragments too weakly. A star marks what is adsorbed. Each fragment is alone in its cell on a clean face, where a film that grows is crowded and rough. Energies are electronic, with no zero-point energy unless they say so. The slab is Ni64, with its lowest 32 atoms held, in a cell of 0.85 nm² by 25 Å, with a dipole correction. Its k-mesh is 2×2 shifted for structures and 3×3 shifted for energies, which are extrapolated from a Gaussian smearing of 0.2 eV. Each energy had a search for lower electronic states. rev-vdW-DF2's also tested for a magnet, and the other methods have spin only where it found one. Free molecules and solids were relaxed in rev-vdW-DF2 too, in cells and meshes of their own, and each method has one cutoff for them and the slab. Atoms count as bonded within 1.22 times the sum of their covalent radii plus 0.1 Å, and hollows of different stacking aren't told apart. Wavenumbers are with the slab held still, so by the reduced mass the stretch of a bond to one of its atoms is too low, by up to about half where that atom is much the lighter.", "search": "The learned potential PET-MAD relaxed 112 starts, which were made by docking it at random sites. It then tried 96 changes to the lowest. Another learned potential relaxed 144 more starts. DFT relaxed 5 of the proposed structures.", "known_errors": ["Against 9 binding energies of H, O and small molecules on Ru, Rh and Ir, derived from measurements, the mean absolute error was 0.33 eV (29% of the mean size) in rev-vdW-DF2, 0.49 (43%) in r²SCAN+rVV10, 0.33 (29%) in optB88-vdW and 0.29 (25%) in RPBE. In rev-vdW-DF2, all of them were too strong. RPBE's error is mostly that of NH₃ and two alkanes, which it binds too weakly or not at all. In rev-vdW-DF2, 7 differences between them of over 0.2 eV (0.61 on average) were 25% off, and 100% had the right sign. So rev-vdW-DF2 missed our pass mark (0.2 eV and 25%, with differences under 50% off and 85% right in sign). Trends between faces are barely tested. No measured case had a halogen, a precursor or a large ligand, or was on Mo or a compound.", "In all 26 whole reactions that were checked against tabulated enthalpies (of metal halides, carbonyls and RuO₄), all four methods put the way from the gaseous precursor to the film too far uphill, by a mean 1.6 to 1.9 eV a molecule (47% to 57% of the mean size). Their spread doesn't show this error, and how it's shared among the steps is unknown.", "A random 75 early fragments were searched again, about three times as hard and from another seed. In rev-vdW-DF2 that found a state over 0.1 eV lower (3% of a mean formation energy) in 6 of them, by at most 0.8 eV. The larger ones among them had had about 50 to 65 starts on PET-MAD, where later ones have 112."], "first_starts_that_became_something_else_on_PET-MAD": {"Al(Me-amd)* + CH3*": 3}, "formation_energy_eV": {"reaction": "Al(solid) + 5 CH4(g) + 2 NH3(g) → Al(Me-amd)(CH3)* + 7 H2(g)", "rev-vdW-DF2": 2.0, "r²SCAN+rVV10": 2.51, "optB88-vdW": 1.73, "RPBE": 4.99, "range": "3.26 eV, 116% of their mean size (0.78 eV without RPBE)", "signs": "agree"}, "in_rev-vdW-DF2": {"bonded": "Al to 3 Ni; N to 1 Ni (×2); C to 1 Ni", "bonds_to_the_slab_Å": {"Al1–Ni(s)": [2.35, 2.64, 2.65], "N10–Ni(s)": [1.97], "C11–Ni(s)": [2.03], "N16–Ni(s)": [1.97]}, "own_bonds_Å": {"Al1–C2": 1.97, "Al1–N10": 1.97, "C6–N10": 1.46, "Al1–C11": 2.51, "N10–C11": 1.45, "C11–C12": 1.51, "Al1–N16": 1.97, "C11–N16": 1.45, "N16–C17": 1.46}, "bader_charge_e": 0.4, "bader_charges_e": {"Al1": 2.21, "C2": -0.7, "C6": 0.32, "N10": -1.22, "C11": 0.52, "C12": 0.02, "N16": -1.22, "C17": 0.32}, "work_function_eV": {"clean": 5.33, "with_it": 4.01}, "d_band_centre_of_the_bonded_atoms_when_clean_eV": -1.46, "moment_of_the_cell_μB": {"clean": 41.45, "with_it": 39.89}, "largest_move_of_a_slab_atom_Å": 0.18, "wavenumbers_cm-1": "59 75 90 92 108 110 170 181 188 231 253 261 279 291 297 311 330 387 392 527 540 567 636 641 657 711 830 990 1019 1080 1083 1088 1122 1148 1158 1175 1217 1341 1386 1392 1392 1403 1406 1411 1421 1422 1427 1440 2858 2860 2882 2923 2925 2928 2990 2991 3004 3005 3011 3039", "poses_and_their_eV_above_it_on_the_structures_mesh": [["Al to 3 Ni; N to 1 Ni (×2); C to 1 Ni", 0.0], ["Al to 3 Ni; N to 1 Ni (×2)", 0.12], ["Al to 3 Ni; N to 1 Ni (×2)", 0.14], ["Al to 3 Ni; N to 2 Ni; C to 1 Ni; N to 1 Ni", 0.18], ["Al to 3 Ni; N to 2 Ni; C to 1 Ni; N to 1 Ni", 0.2]], "structure_Å": "Al1 0.00 0.00 2.09; C2 -0.90 -0.54 3.75; H3 -0.36 -0.18 4.64; H4 -1.93 -0.13 3.78; H5 -0.99 -1.63 3.80; C6 2.88 -1.02 2.80; H7 3.93 -0.93 2.46; H8 2.58 -2.07 2.66; H9 2.83 -0.78 3.88; N10 1.97 -0.17 2.04; C11 2.17 1.26 2.06; C12 3.16 1.84 3.04; H13 2.83 1.65 4.08; H14 3.26 2.93 2.90; H15 4.15 1.40 2.90; N16 0.82 1.79 2.04; C17 0.53 3.01 2.80; H18 1.13 3.87 2.46; H19 -0.53 3.26 2.66; H20 0.72 2.85 3.88; Ni(s) -0.88 -0.49 -0.03; Ni(s) 1.68 -0.51 0.12; Ni(s) 0.38 1.73 0.13; Ni(s) 2.84 1.66 0.18"}, "run_times": ["a search for a fragment's poses with the learned potential PET-MAD (84 atoms): 1,120 s on 16 vCPUs (Intel Xeon).", "relaxations with a learned potential, and not DFT (84 atoms): 27 s on one shared H100.", "rev-vdW-DF2 relaxation of a slab, 6 runs (64 to 84 atoms): 78 to 686 s each on 16 vCPUs (AMD EPYC, Intel Xeon).", "rev-vdW-DF2 single point on a slab, with a search for lower electronic states, 3 runs (64 to 84 atoms): 123 to 685 s each on 16 vCPUs (AMD EPYC, Intel Xeon).", "r²SCAN+rVV10 single point on a slab, with a search for lower electronic states, 2 runs (64 to 84 atoms): 859 to 1,519 s each on 16 vCPUs (AMD EPYC, Intel Xeon).", "optB88-vdW single point on a slab, with a search for lower electronic states, 2 runs (64 to 84 atoms): 327 to 463 s each on 16 vCPUs (Intel Xeon).", "RPBE single point on a slab, with a search for lower electronic states, 2 runs (64 to 84 atoms): 187 to 486 s each on 16 vCPUs (Intel Xeon).", "rev-vdW-DF2 force constants of an adsorbate by finite differences in the DFT code, 4 runs (84 atoms): 756 to 1,111 s each on 16 vCPUs (AMD EPYC, Intel Xeon)."]}